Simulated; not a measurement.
{"formula": "MgNb5Ru6", "space_group": "Immm", "property": "orbital make-up of the electronic states", "method": {"name": "r²SCAN, with Löwdin's projections of the states", "program": "our DFT code", "known_error": "In our tests on 61 crystals, our DFT code and VASP agreed within 0.05 eV on a centre and 1 point on a share nine times in ten, but another choice of orbitals often changes a share by 10 to 60% of itself, and typically moves a centre by 0.1 eV, or by 0.3 for an early metal's d and 0.7 for a metal's p."}, "notes": ["Our DFT code projects the states on free atoms' orbitals, made orthogonal by Löwdin's method, and our own script averages over energy, so counts and shares are approximate.", "A shell's centre is the mean energy of the middle 80% of its filled states, over all its element's atoms, and its marks are the means around their 10% and 90% points. Its count includes its share of the bonds, so a formally empty shell has one too.", "Energies are from the Fermi level, and states are counted down to −12 eV, or −17 for Nb 4d. A shell may have gaps between its marks, so its centre is a mean and needn't be a level. Weight in a distant band can pull a mark far out, and the centre too.", "Densities of states are of both spins, and are converged to about 5%, except beside narrow peaks and in dips. Those at the Fermi level are averaged over about 0.1 eV, so beside a steep edge they take in its tail.", "The rest of the states lies in shells that aren't named, such as most elements' outer s, or in no orbital, as between the atoms. Most metals' empty p shells aren't projected on, so their neighbours' counts and shares take in part of that weight."], "values": {"filled_shells": {"Nb 4d": {"electrons_per_atom": 4.0, "centre_eV": -3.42, "lower_mark_eV": -5.3, "upper_mark_eV": -0.9}, "Ru 4d": {"electrons_per_atom": 7.3, "centre_eV": -3.29, "lower_mark_eV": -5.0, "upper_mark_eV": -1.6}}, "states_at_the_fermi_level_per_eV_per_atom": 0.67, "mean_states_per_eV_per_atom_in_ranges_from_the_fermi_level": {"−1.5 to 0 eV": 0.44, "−0.3 to 0 eV": 0.53, "0 to 0.3 eV": 0.94, "0 to 1.5 eV": 1.29}, "shares_at_the_fermi_level_percent": {"Nb 4d": 46, "Ru 4d": 46, "the rest": 8}, "states_at_the_fermi_level_per_eV_per_atom_of_its_element": {"Nb 4d": 0.74, "Ru 4d": 0.62}}, "structure": {"cell": {"a": 4.417, "b": 6.409, "c": 13.165}, "sites": [["Mg", "2a", 0, 0, 0], ["Nb", "2d", 0.5, 0, 0.5], ["Nb", "4i", 0, 0, 0.3432], ["Nb", "4j", 0.5, 0, 0.1664], ["Ru", "4h", 0, 0.2597, 0.5], ["Ru", "8l", 0, 0.2445, 0.1702]], "relaxed_in": "r²SCAN", "starting_structure": "a calculated one from the Alexandria database"}, "ground_state": {"method": "r²SCAN", "program": "our DFT code", "energy_above_hull_meV_per_atom": 38, "magnetic_order": "none"}, "notes_on_the_results": {"notes": ["Within 1.5 eV of the Fermi level the density of states, per eV and atom and averaged over about 0.1 eV, is highest (1.72) at +0.65 eV. Within 1.5 eV of the Fermi level it is lowest (0.23) at −0.65 eV.", "The remaining notes are on the crystal's structure and ground state.", "The crystal's relaxation began in space group C2/m with 12 atoms in the primitive cell, and ended within 0.03 Å of the higher symmetry of space group Immm."]}, "run_times": {"this_property": ["Our DFT code, r²SCAN single point with density of states (12 atoms, 9×9×9 k-mesh, 16×16×16 k-mesh for the density of states): 63 s on 16 vCPUs (AMD EPYC)."]}}